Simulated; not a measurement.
{"formula": "BaCaAg2Au2", "space_group": "P-3m1", "property": "plasma frequency and Fermi velocity", "method": {"name": "r²SCAN", "program": "The DFT code and BoltzTraP2 26.3.1", "known_error": "In our tests on 28 metals, its plasma frequencies missed the measured ones by 13% in the median and were mostly too high, most of all in the magnets Fe and FeSn, at 1.7 and 2.6 times the measured."}, "notes": ["BoltzTraP2 interpolated the bands from 1117 irreducible k-points. The sums over the Fermi surface are at 300 K, without spin–orbit coupling. The plasma frequency is Drude's, unscreened. All electrons are taken to have one mean free path λ, which isn't calculated. Correlations that make electrons heavier are left out."], "values": {"plasma_frequency_eV": 4.18, "rms_fermi_velocity_1e5_m_per_s": 7.62, "resistivity_times_mean_free_path_1e-16_ohm_m2": 22.3, "lowest_plasma_frequency_eV": 2.92, "highest_plasma_frequency_eV": 4.68, "resistivity_times_mean_free_path_along_best_axis_1e-16_ohm_m2": 18.0, "resistivity_times_mean_free_path_along_worst_axis_1e-16_ohm_m2": 43.0}, "structure": {"cell": {"a": 4.781, "c": 7.802}, "sites": [["Ba", "1a", 0, 0, 0], ["Ca", "1b", 0, 0, 0.5], ["Ag", "2d", "1/3", "2/3", 0.3017], ["Au", "2d", "1/3", "2/3", 0.7081]], "relaxed_in": "r²SCAN", "starting_structure": "a calculated one from the Alexandria database"}, "ground_state": {"method": "r²SCAN", "program": "dft", "energy_above_hull_meV_per_atom": 10, "magnetic_order": "none"}, "notes_on_the_results": {"notes": ["The plasma frequency is 4.68 eV in the ab plane and 2.92 along c, with a root mean square of 4.18. On their own k-mesh, these sums have 0.30 states per eV and atom at the Fermi level.", "The resistivity times λ is 18.0 × 10⁻¹⁶ Ω m² in the ab plane and 43.0 along c, with a harmonic mean of 22.3."]}, "run_times": {"this_property": ["r²SCAN single point with band energies, 2 runs (6 atoms, 320 k-points): 17 s (bands at 69 k-points) and 19 s (bands at 173 k-points) on 4 vCPUs (AMD EPYC).", "r²SCAN single point with band energies, 5 runs (6 atoms, 320 k-points): from 8 s (bands at 419 k-points) to 17 s (bands at 1,117 k-points) on 16 vCPUs (AMD EPYC), summing to 58 s.", "BoltzTraP2, band interpolation and Boltzmann transport, 4 runs (6 atoms, 4 bands): from 8 s (419 irreducible k-points) to 14 s (1,117 irreducible k-points) on 4 vCPUs (Intel Xeon), summing to 40 s.", "Together these used 21 vCPU-minutes."]}}